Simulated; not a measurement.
{"material": "TaSi₂ on ZnS(110)", "family": "semiconductors under one contact", "design": {"semiconductor": "ZnS", "face": "(110)", "contact": "TaSi2"}, "name": "TaSi₂ on ZnS(110)", "semiconductor": "ZnS", "semiconductor_face": "(110)", "contact": "TaSi2", "contact_structure": "CrSi₂ type", "contact_space_group": "P6_222", "spin": "none, so any magnetic order is left out", "terminating_element": null, "segregated_element": null, "method": "Periodic cells of alternating semiconductor and contact, each with two interfaces and its own orientation of the contact, which takes the strain. The learned potential PET-MAD chose each cell's endings and arrangement. Our DFT code then relaxed all but the semiconductor's middle in r²SCAN (PAW, 480 eV). A barrier joins r²SCAN's Fermi level to the bulk's HSE06 band edges through the electrostatic potential in that middle, with spin–orbit coupling in the valence edge. It and the interface energy are means of the cell's two interfaces. The interface energy is against the bulk semiconductor and the strained contact, whose strain energy is the learned potential's, at the chemical potentials given, which are in the middle of any range that is left free, and against the pure element for any added atoms. That with no reservoir has each cell at the potentials that favour it least, of those that the two crystals allow. A relaxation has settled once its forces are under 0.12 eV/Å and the next step promises under 0.03 eV, or once they are under 0.35 eV/Å and two steps have gained under 0.03 eV.", "check_against_measurements": {"summary": "The calculated electron barriers were compared with 84 published values, for cleanly laid metals and a few silicides on 16 semiconductors, and their difference between two semiconductors under one contact was 0.42 eV off (root mean square), or 0.38 eV without two partly finished cases. Diamond, SiC, GaN and ZnO were then set aside, as their barriers had been 0.6 to 1.2 eV off in separate checks of changing the contact, and on the other eleven it was 0.30 eV off, against 0.58 eV for predicting none, with barriers that were 0.16 eV too low on average, and nearly 0.4 eV on ZnS, ZnTe and CdTe. The difference between two contacts on one III–V crystal was worse than predicting none, and so was that between two nitrides or other such compounds on Si or Ge. On Ge, counting a later comparison, six of the seven contacts that were calculated under 0.35 eV measure 0.49 to 0.60. The ordered alloys, InAs, GaSb, AlSb, AlP, BP, BAs, BeTe, CdSe, the polar faces of CdS, compound contacts on any of these but Si and Ge, hole barriers, interface energies and the effect of changing the face are unchecked.", "properties": {"electron barrier": {"bar": "missed, with an error in a change of 0.42 eV, against a bar of 0.40 and 1.50 for predicting no change, once two partly finished cases are counted", "least_change_taken_as_resolved": "0.45 eV"}}, "failed": {"a barrier's change between two contacts on one III–V crystal": "an error in a change of 0.22 eV, against a bar of 0.40 and 0.17 for predicting no change", "a barrier's change between two nitrides or other such compounds on Si or Ge": "an error in a change of 0.36 eV, against a bar of 0.40 and 0.26 for predicting no change"}}, "notes": ["with one cell, the barrier is that of the arrangement found, and another search could give a different one", "every interface is clean and at 0 K; the search lets the outer 3 to 4 Å of each crystal mix, which for a reactive metal can take up most or all of the contact, as that may be only 11 Å thick", "the search is short and can miss the lowest arrangement, and the barriers have no image lowering or band bending", "the k-mesh is shifted to leave out the zone's centre, so states at a band's very edge aren't sampled; a negative barrier means that the Fermi level lies in the band, and its size is rough", "VASP supplied the band edges' small steps from the k-mesh to the true extrema, and the spin–orbit shift"], "caution": "Some of these results are doubtful; see the notes after them.", "electron_barrier_eV": 1.36, "hole_barrier_eV": 2.0, "hse06_band_gap_eV": 3.36, "interface_energy_J_per_m2": 1.45, "interface_energy_with_no_reservoir_J_per_m2": 2.31, "values_are": "means over the cells", "cells_without_a_result": 0, "barrier_standard_error_eV": 0.23, "barrier_standard_error_is": "from the difference between a cell's two interfaces", "chemical_potentials_against_the_elements_eV": {"Zn": -0.98, "S": -0.98, "Ta": -0.69, "Si": -0.35}, "cells": [{"contact_face": "(10-10)", "contact_strains_percent": [0.6, -2.4], "area_angstrom2": 61.6, "formula": "S39Si39Ta22Zn34", "electron_barrier_eV": 1.36, "hole_barrier_eV": 2.0, "interface_energy_J_per_m2": 1.45, "rough_electron_barriers_at_the_semiconductors_upper_and_lower_faces_from_the_field_in_its_middle_eV": [1.59, 1.13], "k_mesh": [4, 4, 1], "largest_force_eV_per_angstrom": 0.111, "relaxation_settled": true, "thickest_mixed_layer_angstrom": 1.0, "contact_atoms": 61, "contact_atoms_over_3.6_angstrom_from_the_semiconductors": 40, "structure_from_the_learned_potential": {"lattice_angstrom": [[3.81, 5.388, 0.0], [-7.62, 5.388, 0.0], [-0.128, -3.163, 37.971]], "species": ["Ta", "Ta", "Si", "Si", "Si", "Si", "Si", "Si", "Ta", "Ta", "Ta", "Ta", "Si", "S", "S", "S", "S", "S", "Zn", "Zn", "Zn", "Zn", "Zn", "Zn", "S", "S", "S", "S", "S", "S", "Zn", "Zn", "Zn", "S", "S", "S", "Zn", "Zn", "Zn", "S", "S", "S", "Zn", "Zn", "Zn", "S", "S", "S", "Zn", "Zn", "Zn", "S", "S", "S", "Zn", "Zn", "Zn", "S", "S", "S", "Zn", "Zn", "Zn", "S", "S", "S", "Zn", "Zn", "Zn", "S", "S", "S", "Zn", "Zn", "Zn", "Zn", "Zn", "S", "Zn", "S", "S", "S", "S", "Zn", "S", "Si", "Si", "S", "Ta", "Ta", "Ta", "Ta", "Si", "Si", "Si", "Si", "Si", "Si", "Ta", "Ta", "Si", "Si", "Si", "Si", "Si", "Si", "Ta", "Ta", "Ta", "Ta", "Si", "Si", "Si", "Si", "Si", "Si", "Ta", "Ta", "Si", "Si", "Si", "Si", "Si", "Si", "Ta", "Ta", "Ta", "Ta", "Si", "Si", "Si", "Si", "Si", "Si"], "cartesian_positions_angstrom": [[-3.931, 9.323, -14.205], [-0.125, 6.618, -14.19], [-0.395, 4.092, -13.586], [-3.647, 3.75, -13.584], [-4.148, 6.841, -13.37], [0.103, 1.012, -13.351], [-1.986, 7.961, -12.898], [1.739, 5.29, -12.878], [-2.229, 5.422, -12.157], [1.46, 2.8, -12.106], [-5.481, 5.044, -12.105], [-1.814, 2.429, -12.091], [-3.915, 9.255, -11.571], [-0.352, 4.032, -10.881], [-3.698, 3.81, -10.838], [-5.746, 6.782, -9.864], [1.965, 6.709, -9.681], [-1.942, 6.792, -9.649], [-3.763, 10.729, -9.627], [-3.778, 5.533, -9.248], [-0.008, 5.603, -9.218], [-1.885, 2.697, -7.735], [-5.709, 8.108, -7.694], [-1.924, 8.106, -7.672], [-3.811, 9.45, -7.687], [0.016, 4.044, -7.524], [-3.819, 4.039, -7.514], [-1.907, 6.757, -5.751], [-5.715, 6.75, -5.784], [-1.895, 1.373, -5.77], [-3.805, 5.417, -5.652], [-7.628, 5.387, -5.726], [0.014, 5.423, -5.654], [-3.81, 4.041, -3.81], [-3.81, 9.429, -3.81], [0.0, 4.041, -3.81], [-1.905, 8.082, -3.81], [-5.715, 8.082, -3.81], [-1.905, 2.694, -3.81], [-1.905, 6.735, -1.905], [-5.715, 6.735, -1.905], [-1.905, 1.347, -1.905], [-3.81, 5.388, -1.905], [-3.81, 10.776, -1.905], [0.0, 5.388, -1.905], [-3.81, 4.041, 0.0], [-3.81, 9.429, 0.0], [0.0, 4.041, 0.0], [-1.905, 8.082, 0.0], [-5.715, 8.082, 0.0], [-1.905, 2.694, 0.0], [-1.905, 6.735, 1.905], [-5.715, 6.735, 1.905], [-1.905, 1.347, 1.905], [-3.81, 5.388, 1.905], [-7.62, 5.388, 1.905], [0.0, 5.388, 1.905], [-3.81, 4.041, 3.81], [-3.81, 9.429, 3.81], [0.0, 4.041, 3.81], [-1.905, 8.082, 3.81], [-5.715, 8.082, 3.81], [-1.905, 2.694, 3.81], [-1.914, 6.746, 5.765], [-5.718, 6.75, 5.716], [-1.895, 1.335, 5.692], [-3.829, 5.398, 5.709], [-7.599, 5.371, 5.739], [-0.002, 5.406, 5.696], [0.009, 4.023, 7.566], [-3.831, 4.038, 7.604], [-3.795, 9.424, 7.666], [-1.916, 2.733, 7.556], [-1.916, 8.074, 7.707], [-5.685, 8.032, 7.682], [-0.029, 5.429, 9.354], [-7.524, 5.528, 9.436], [1.911, 6.727, 9.388], [-3.986, 5.389, 9.495], [-1.978, 6.666, 9.701], [-5.696, 6.855, 9.625], [-3.903, 3.626, 11.159], [0.6, 4.465, 11.424], [-2.182, 2.074, 11.572], [-3.811, 10.222, 11.722], [-1.495, 7.34, 11.88], [-0.373, 3.302, 12.851], [-4.272, 6.309, 12.915], [-3.561, 8.62, 13.478], [0.108, 5.921, 13.482], [-0.651, 0.932, 13.543], [-4.426, 3.879, 13.596], [-6.007, 7.474, 14.154], [-2.082, 4.828, 14.225], [2.011, 4.459, 14.823], [-2.545, 2.417, 14.846], [-1.718, 7.255, 14.916], [-6.379, 5.096, 14.955], [-4.049, 6.14, 15.507], [-0.258, 3.469, 15.568], [-3.778, 8.642, 16.207], [0.048, 5.972, 16.198], [-4.317, 3.67, 16.267], [-0.554, 0.969, 16.218], [-5.967, 7.493, 16.832], [-2.135, 4.82, 16.858], [-6.285, 5.035, 17.617], [-2.472, 2.342, 17.618], [1.971, 4.568, 17.598], [-1.828, 7.278, 17.62], [-4.055, 6.151, 18.374], [-0.248, 3.456, 18.367], [-3.7, 8.592, 19.023], [0.115, 5.898, 19.015], [-0.61, 1.012, 19.013], [-4.418, 3.713, 19.036], [-5.964, 7.498, 19.67], [-2.15, 4.81, 19.676], [1.932, 4.604, 20.314], [-1.875, 7.309, 20.326], [-6.244, 5.0, 20.324], [-2.428, 2.312, 20.318], [-0.246, 3.459, 20.992], [-4.057, 6.155, 20.99], [-0.568, 0.974, 21.715], [-4.384, 3.675, 21.743], [0.073, 5.94, 21.717], [-3.733, 8.63, 21.744], [-5.966, 7.483, 22.514], [-2.153, 4.82, 22.512], [2.022, 4.531, 23.132], [-1.797, 7.278, 23.173], [-2.519, 2.38, 23.122], [-6.312, 5.025, 23.169]]}, "structure_relaxed_in_r2scan": {"lattice_angstrom": [[3.81, 5.388, 0.0], [-7.62, 5.388, 0.0], [-0.143, -3.165, 38.064]], "species": ["Ta", "Ta", "Si", "Si", "Si", "Si", "Si", "Si", "Ta", "Ta", "Ta", "Ta", "Si", "S", "S", "S", "S", "S", "Zn", "Zn", "Zn", "Zn", "Zn", "Zn", "S", "S", "S", "S", "S", "S", "Zn", "Zn", "Zn", "S", "S", "S", "Zn", "Zn", "Zn", "S", "S", "S", "Zn", "Zn", "Zn", "S", "S", "S", "Zn", "Zn", "Zn", "S", "S", "S", "Zn", "Zn", "Zn", "S", "S", "S", "Zn", "Zn", "Zn", "S", "S", "S", "Zn", "Zn", "Zn", "S", "S", "S", "Zn", "Zn", "Zn", "Zn", "Zn", "S", "Zn", "S", "S", "S", "S", "Zn", "S", "Si", "Si", "S", "Ta", "Ta", "Ta", "Ta", "Si", "Si", "Si", "Si", "Si", "Si", "Ta", "Ta", "Si", "Si", "Si", "Si", "Si", "Si", "Ta", "Ta", "Ta", "Ta", "Si", "Si", "Si", "Si", "Si", "Si", "Ta", "Ta", "Si", "Si", "Si", "Si", "Si", "Si", "Ta", "Ta", "Ta", "Ta", "Si", "Si", "Si", "Si", "Si", "Si"], "cartesian_positions_angstrom": [[-3.918, 9.346, -14.27], [-0.11, 6.638, -14.253], [-0.379, 4.127, -13.607], [-3.653, 3.753, -13.618], [-4.129, 6.852, -13.411], [0.09, 1.047, -13.375], [-1.974, 7.948, -12.916], [1.746, 5.318, -12.915], [-2.234, 5.387, -12.177], [1.48, 2.818, -12.125], [-5.489, 5.062, -12.143], [-1.816, 2.485, -12.125], [-3.891, 9.241, -11.598], [-0.322, 4.03, -10.878], [-3.732, 3.852, -10.832], [-5.745, 6.789, -9.824], [1.932, 6.734, -9.666], [-1.941, 6.787, -9.622], [-3.788, 10.746, -9.667], [-3.788, 5.522, -9.213], [-0.015, 5.584, -9.204], [-1.887, 2.697, -7.725], [-5.71, 8.093, -7.702], [-1.935, 8.111, -7.669], [-3.822, 9.455, -7.694], [0.016, 4.031, -7.498], [-3.823, 4.025, -7.477], [-1.908, 6.758, -5.737], [-5.721, 6.746, -5.771], [-1.897, 1.368, -5.754], [-3.808, 5.425, -5.644], [-7.633, 5.382, -5.736], [0.01, 5.426, -5.65], [-3.81, 4.041, -3.81], [-3.81, 9.429, -3.81], [0.0, 4.041, -3.81], [-1.905, 8.082, -3.81], [-5.715, 8.082, -3.81], [-1.905, 2.694, -3.81], [-1.905, 6.735, -1.905], [-5.715, 6.735, -1.905], [-1.905, 1.347, -1.905], [-3.81, 5.388, -1.905], [-3.81, 10.776, -1.905], [0.0, 5.388, -1.905], [-3.81, 4.041, 0.0], [-3.81, 9.429, 0.0], [0.0, 4.041, 0.0], [-1.905, 8.082, 0.0], [-5.715, 8.082, 0.0], [-1.905, 2.694, 0.0], [-1.905, 6.735, 1.905], [-5.715, 6.735, 1.905], [-1.905, 1.347, 1.905], [-3.81, 5.388, 1.905], [-7.62, 5.388, 1.905], [0.0, 5.388, 1.905], [-3.81, 4.041, 3.81], [-3.81, 9.429, 3.81], [0.0, 4.041, 3.81], [-1.905, 8.082, 3.81], [-5.715, 8.082, 3.81], [-1.905, 2.694, 3.81], [-1.912, 6.734, 5.75], [-5.718, 6.745, 5.708], [-1.896, 1.327, 5.679], [-3.83, 5.396, 5.707], [-7.6, 5.37, 5.736], [-0.001, 5.396, 5.703], [0.005, 4.004, 7.564], [-3.833, 4.028, 7.588], [-3.788, 9.408, 7.642], [-1.922, 2.724, 7.543], [-1.911, 8.059, 7.693], [-5.684, 8.026, 7.676], [-0.025, 5.369, 9.397], [-7.505, 5.511, 9.418], [1.913, 6.681, 9.335], [-3.992, 5.373, 9.493], [-1.976, 6.636, 9.68], [-5.686, 6.852, 9.613], [-3.875, 3.606, 11.118], [0.661, 4.431, 11.464], [-2.154, 2.074, 11.491], [-3.83, 10.219, 11.692], [-1.481, 7.334, 11.855], [-0.498, 3.381, 12.861], [-4.273, 6.318, 12.884], [-3.581, 8.651, 13.477], [0.126, 5.953, 13.477], [-0.669, 0.926, 13.503], [-4.481, 3.842, 13.553], [-5.999, 7.499, 14.166], [-2.125, 4.857, 14.181], [2.023, 4.486, 14.858], [-2.561, 2.447, 14.834], [-1.724, 7.26, 14.913], [-6.38, 5.094, 14.952], [-4.06, 6.158, 15.513], [-0.262, 3.506, 15.573], [-3.768, 8.658, 16.179], [0.068, 5.993, 16.19], [-4.347, 3.688, 16.24], [-0.566, 0.985, 16.179], [-5.97, 7.508, 16.852], [-2.153, 4.834, 16.875], [-6.306, 5.049, 17.642], [-2.472, 2.364, 17.62], [1.982, 4.59, 17.615], [-1.835, 7.283, 17.632], [-4.07, 6.176, 18.386], [-0.245, 3.477, 18.377], [-3.697, 8.607, 19.055], [0.119, 5.925, 19.043], [-0.616, 1.026, 19.047], [-4.431, 3.728, 19.062], [-5.966, 7.519, 19.692], [-2.155, 4.824, 19.683], [1.929, 4.627, 20.347], [-1.872, 7.319, 20.36], [-6.255, 5.016, 20.358], [-2.434, 2.321, 20.351], [-0.25, 3.473, 21.008], [-4.061, 6.164, 20.999], [-0.575, 0.999, 21.765], [-4.405, 3.704, 21.79], [0.065, 5.948, 21.761], [-3.726, 8.623, 21.791], [-5.975, 7.504, 22.549], [-2.161, 4.83, 22.54], [2.031, 4.563, 23.184], [-1.806, 7.301, 23.234], [-2.531, 2.379, 23.177], [-6.313, 5.034, 23.237]]}}], "notes_on_the_results": {"notes": ["in cell 1 the two interfaces together are rich in the semiconductor's anions, as the search could choose among a face's endings and add atoms; a real contact with fewer to draw on could have another barrier", "the search could add or remove atoms at the chemical potentials given, as if from a reservoir, and the interface energy includes what that gained; had the two crystals been their only source, with pure elements left over, the same cells would give 2.31 J/m², or less if those elements reacted in turn", "the calculated gap is 0.2 to 0.4 eV narrower than the measured one"]}, "run_times": ["structure search with the learned potential PET-MAD (134 atoms): 985 s on 16 vCPUs (AMD EPYC).", "r²SCAN relaxation in our DFT code (134 atoms): 129 s on 16 vCPUs (AMD EPYC).", "r²SCAN single point in our DFT code (134 atoms): 487 s on 16 vCPUs (AMD EPYC)."]}